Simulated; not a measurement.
{"formula": "Y6Al2SiS14", "space_group": "P3", "property": "electric field gradients and quadrupole couplings", "method": {"name": "r²SCAN", "program": "dft", "known_error": "In our tests on 74 crystals, 83 quadrupole couplings of various elements lay typically 10% from the measured ones, and within 25% four times in five, though small ones can be far off."}, "notes": ["The gradients are for atoms at rest. Vzz is the tensor's principal value of largest size. A coupling is the size of eQVzz/h, for the isotope's tabulated quadrupole moment Q (Stone, IAEA, INDC(NDS)-0833, 2021). A site's number counts its element's sites in the structure's order.", "The remaining notes are on the crystal's structure and ground state.", "The gap in r²SCAN is typically 20 to 30% too narrow, by our tests."], "structure": {"cell": {"a": 9.699, "c": 5.924}, "sites": [["Y", "3d", 0.1132, 0.2986, 0], ["Y", "3d", 0.4729, 0.4383, 0.513], ["Al", "1a", 0, 0, 0.5845], ["Al", "1b", "1/3", "2/3", 0.6898], ["Si", "1c", "2/3", "1/3", 0.0895], ["S", "1a", 0, 0, 0.2114], ["S", "1c", "2/3", "1/3", 0.7319], ["S", "3d", 0.0981, 0.5684, 0.9243], ["S", "3d", 0.1862, 0.4243, 0.4586], ["S", "3d", 0.2417, 0.146, 0.7403], ["S", "3d", 0.4373, 0.1893, 0.2344]], "relaxed_in": "r²SCAN", "starting_structure": "a calculated one from the Materials Project"}, "values": {"sites": {"Y1": {"Vzz_1e21_V_per_m2": -6.5, "asymmetry": 0.53}, "Y2": {"Vzz_1e21_V_per_m2": -6.16, "asymmetry": 0.64}, "Al1": {"Vzz_1e21_V_per_m2": -0.58, "asymmetry": 0.0, "Vzz_axis": "along c (towards a neighbouring S)", "isotope": "27Al", "quadrupole_coupling_size_MHz": 2.05, "highest_NQR_line_MHz": 0.615}, "Al2": {"Vzz_1e21_V_per_m2": 0.142, "asymmetry": 0.0, "Vzz_axis": "along c", "isotope": "27Al", "quadrupole_coupling_size_MHz": 0.505, "highest_NQR_line_MHz": 0.151}, "Si": {"Vzz_1e21_V_per_m2": -0.23, "asymmetry": 0.0}, "S1": {"Vzz_1e21_V_per_m2": 3.03, "asymmetry": 0.0, "isotope": "33S", "quadrupole_coupling_size_MHz": 5.08, "highest_NQR_line_MHz": 2.54}, "S2": {"Vzz_1e21_V_per_m2": 10.5, "asymmetry": 0.0, "isotope": "33S", "quadrupole_coupling_size_MHz": 17.7, "highest_NQR_line_MHz": 8.84}, "S3": {"Vzz_1e21_V_per_m2": 3.87, "asymmetry": 0.76, "isotope": "33S", "quadrupole_coupling_size_MHz": 6.5, "highest_NQR_line_MHz": 3.55}, "S4": {"Vzz_1e21_V_per_m2": 4.91, "asymmetry": 0.78, "isotope": "33S", "quadrupole_coupling_size_MHz": 8.24, "highest_NQR_line_MHz": 4.51}, "S5": {"Vzz_1e21_V_per_m2": 3.12, "asymmetry": 0.42, "isotope": "33S", "quadrupole_coupling_size_MHz": 5.24, "highest_NQR_line_MHz": 2.69}, "S6": {"Vzz_1e21_V_per_m2": 9.28, "asymmetry": 0.07, "isotope": "33S", "quadrupole_coupling_size_MHz": 15.6, "highest_NQR_line_MHz": 7.79}}}, "ground_state": {"method": "r²SCAN", "program": "dft", "energy_above_hull_meV_per_atom": 5, "magnetic_order": "none"}, "notes_on_the_results": {"notes": ["By Löwdin's projections, Al1's p orbital along the axis of Vzz holds 0.58 electrons, and the two across it 0.55 each on average; Al2's p orbital along the axis of Vzz holds 0.57 electrons, and the two across it 0.59 each on average. These counts move charge from anions to cations, so they compare only between sites with like neighbours, and to about 0.03 electron. In our tests an imbalance of under 0.2 electron followed the gradient poorly."]}, "run_times": {"this_property": ["r²SCAN single point with electric field gradients (23 atoms, 112 k-points): 11 s on 16 vCPUs (AMD EPYC).", "r²SCAN single point (23 atoms, 112 k-points): 15 s on 16 vCPUs (AMD EPYC).", "Together these used 6.9 vCPU-minutes."]}}